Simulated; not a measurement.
{"material": "amorphous Al₅₄Hf₄₁Ta₅ oxide", "nominal_atomic_percent": {"Al": 19.6, "Hf": 14.88, "O": 63.7, "Ta": 1.81}, "how_its_cells_were_made": "The learned potential PET-MAD-S 1.6 cooled 6 melts of about 101 atoms (starting temperature 4100 to 4300 K) at 91 to 95 K/ps, with its pressure corrected to DFT's, to 45% of their starting temperature, and then to 300 K in a few ps. VASP, in r²SCAN+rVV10 without spin, then relaxed each glass's atoms and volume at 0 K. Springs kept the hot anions from pairing. So fast a quench leaves more disorder than a real glass has, and the composition may really crystallise or unmix.", "cell": "Number 3 of 6. One cell's values scatter about the glass's.", "atoms_in_the_cell": {"Al": 20, "Hf": 15, "O": 65, "Ta": 2}, "structure": {"method": "A learned potential's quench, last relaxed in r²SCAN+rVV10 by our DFT code.", "cubic_cell_side_angstrom": 10.524, "positions_angstrom": {"Al": [[1.4, 9.92, 4.44], [10.08, 1.51, 3.31], [9.91, 1.09, 0.46], [0.87, 3.42, 1.48], [9.26, 0.18, 5.77], [5.86, 4.43, 9.14], [3.44, 4.67, 5.4], [6.31, 4.64, 1.32], [0.39, 1.37, 8.11], [0.25, 8.7, 6.88], [2.14, 8.83, 1.32], [6.65, 4.74, 4.54], [10.46, 8.96, 9.7], [0.54, 5.47, 9.66], [8.84, 3.59, 10.08], [9.13, 5.96, 7.57], [2.51, 1.04, 10.41], [4.03, 3.27, 2.56], [4.6, 7.18, 4.54], [0.51, 4.09, 6.68]], "Hf": [[9.4, 5.38, 2.6], [2.81, 5.74, 1.7], [6.3, 9.39, 2.66], [4.79, 8.41, 10.47], [7.88, 2.92, 7.32], [1.34, 6.65, 4.94], [3.16, 5.74, 8.37], [2.48, 1.93, 5.47], [7.62, 9.82, 8.29], [8.36, 7.53, 5.17], [5.69, 7.4, 7.34], [4.03, 2.35, 8.29], [7.79, 6.96, 10.49], [9.92, 8.77, 2.56], [6.87, 1.95, 3.76]], "O": [[5.97, 9.61, 7.11], [10.48, 4.13, 0.11], [10.1, 9.75, 4.44], [9.01, 7.14, 1.58], [8.75, 1.42, 4.47], [10.15, 7.06, 3.82], [1.11, 1.25, 4.09], [3.29, 3.49, 6.74], [4.25, 1.55, 10.23], [7.21, 0.7, 2.14], [5.96, 2.84, 8.05], [3.03, 0.03, 4.8], [2.09, 1.54, 8.76], [10.07, 3.18, 2.66], [9.28, 4.41, 6.7], [8.79, 9.09, 6.57], [8.01, 8.72, 3.48], [0.8, 8.25, 8.44], [1.13, 4.98, 8.08], [0.51, 8.51, 0.75], [3.01, 6.48, 3.74], [6.35, 7.49, 5.22], [7.72, 4.34, 8.87], [9.5, 6.22, 9.29], [0.87, 5.39, 2.22], [5.26, 5.53, 7.76], [10.31, 0.21, 9.51], [8.13, 5.66, 4.25], [6.82, 3.88, 2.96], [7.67, 6.78, 7.15], [6.43, 8.18, 9.15], [8.7, 8.73, 9.72], [1.07, 1.73, 0.77], [0.24, 0.04, 6.84], [9.59, 2.58, 8.59], [1.52, 9.02, 2.93], [3.98, 4.13, 9.3], [4.17, 8.18, 6.05], [4.66, 4.88, 2.04], [5.32, 10.1, 0.97], [6.81, 0.58, 9.53], [6.91, 3.24, 5.45], [4.06, 0.99, 6.69], [5.04, 5.39, 4.85], [0.86, 2.4, 6.62], [4.72, 8.78, 3.7], [3.98, 7.56, 8.79], [6.11, 3.28, 0.21], [5.14, 1.96, 2.4], [1.27, 4.63, 5.17], [8.47, 2.11, 0.43], [8.12, 4.94, 0.99], [6.03, 5.8, 10.4], [6.05, 0.28, 4.53], [6.4, 7.88, 1.28], [8.15, 0.94, 7.03], [2.11, 5.94, 10.27], [1.49, 8.54, 5.62], [2.59, 3.61, 1.65], [10.16, 6.91, 6.39], [9.82, 0.25, 2.01], [3.46, 7.63, 1.26], [2.84, 9.87, 0.15], [2.89, 6.1, 6.37], [3.48, 3.23, 4.24]], "Ta": [[6.15, 1.38, 0.57], [4.71, 9.97, 5.62]]}}, "density": {"method": "The volume that VASP's r²SCAN+rVV10 gave after the learned potential's quench.", "known_error": "It was 4% from the measured density (root mean square) in 45 oxide glasses and dense films.", "g_per_cm3": 6.58}, "thermal_conductivity": {"method": "Calculated by the harmonic theory of Allen and Feldman, in r²SCAN+rVV10 without spin, by our plane-wave PAW DFT code. That relaxed the cell's atoms again at its volume, to 0.003 eV/Å, and found its force constants by perturbation theory, at 500 eV and Γ. They were interpolated to 4×4×4 wavevectors, with the long-ranged forces of the Born charges. A mode's diffusivity sums its couplings to the others by the heat flux, and we gave that sum's delta function a Gaussian's standard deviation of 1.3 meV, which is four spacings of the lower half of the modes. The modes have Bose–Einstein statistics, and the structure is frozen at every temperature. Anharmonicity, the long free paths of sound waves, any electrons' heat and a film's interfaces are left out.", "known_error": "It usually reads low, and it failed its check on films. For about 55 bulk oxide glasses at room temperature, it gave a median 0.8 of the measured value, and 0.65 to 1.1 for eight in ten. About a quarter of those were measured as diffusivities, which we multiplied by our own heat capacities. For 19 oxide and nitride films the median was 0.8 too, but that range was 0.5 to 1.6, and it predicted the changes between one laboratory's films no better than assuming none. In–Zn and In–Ga–Zn oxides read 0.45 to 0.75, and no oxide of Hf or Zr could be checked. Other temperatures are nearly unchecked, and the cold values can be much lower still, as Si₃N₄'s was at 100 K.", "at_300_k_w_per_m_k": 0.987, "along_x_y_and_z_at_300_k_w_per_m_k": [0.952, 1.0, 1.01], "by_temperature_w_per_m_k": {"100 K": 0.41, "150 K": 0.611, "200 K": 0.773, "250 K": 0.896, "300 K": 0.987, "400 K": 1.11, "500 K": 1.17, "600 K": 1.22}}, "dielectric_response": {"method": "Perturbation theory in r²SCAN+rVV10 by our DFT code, on a shifted 2×2×2 mesh, with the ions' part from the harmonic modes at Γ. One soft mode can dominate that part in a cell.", "known_error": "These weren't themselves checked against measurements. In 356 oxide cells both constants were a median 2% above those of a method in VASP, whose static constant erred by about 25% against measured oxides. That one was 1.6 to 1.8 times too high for five of nine films with much La or Zr, and only 0.4 to 0.6 of the four highest measured constants, those of Nb₂O₅, SrTa₂O₆, LaLuO₃ and a bismuth borate.", "electronic_dielectric_constant": 3.7, "static_dielectric_constant": 15.1, "mean_born_charges_e": {"Al": 2.92, "Hf": 4.87, "O": -2.21, "Ta": 6.01}}, "run_times": ["r²SCAN+rVV10 relaxation, perturbation theory with a field and Allen–Feldman sums in our DFT code (102 atoms): 580 s on 16 vCPUs (AMD EPYC)."]}